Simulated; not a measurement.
{"formula": "Rb4Mg3H10", "space_group": "Cmce", "property": "electric field gradients and quadrupole couplings", "method": {"name": "r²SCAN", "program": "dft", "known_error": "In our tests on 74 crystals, 83 quadrupole couplings of various elements lay typically 10% from the measured ones, and within 25% four times in five, though small ones can be far off."}, "notes": ["The gradients are for atoms at rest. Vzz is the tensor's principal value of largest size. A coupling is the size of eQVzz/h, for the isotope's tabulated quadrupole moment Q (Stone, IAEA, INDC(NDS)-0833, 2021). A site's number counts its element's sites in the structure's order.", "Our tests had no ²H.", "The remaining notes are on the crystal's structure and ground state.", "The gap in r²SCAN is typically 20 to 30% too narrow, by our tests."], "caution": "Some of these results are doubtful; see the notes after them.", "structure": {"cell": {"a": 6.004, "b": 14.091, "c": 13.393}, "sites": [["Rb", "8f", 0, 0.04, 0.3611], ["Rb", "8f", 0, 0.243, 0.1042], ["Mg", "4a", 0, 0, 0], ["Mg", "8f", 0, 0.1239, 0.844], ["H", "8e", 0.25, 0.3856, 0.25], ["H", "8f", 0, 0.0252, 0.1447], ["H", "8f", 0, 0.2426, 0.3554], ["H", "16g", 0.2135, 0.0988, 0.9616]], "relaxed_in": "r²SCAN", "starting_structure": "a calculated one from the Materials Project"}, "values": {"sites": {"Rb1": {"Vzz_1e21_V_per_m2": -1.8, "asymmetry": 0.82, "isotope": "87Rb", "quadrupole_coupling_size_MHz": 5.8, "highest_NQR_line_MHz": 3.2}, "Rb2": {"Vzz_1e21_V_per_m2": 2.05, "asymmetry": 0.11, "isotope": "87Rb", "quadrupole_coupling_size_MHz": 6.63, "highest_NQR_line_MHz": 3.32}, "Mg1": {"Vzz_1e21_V_per_m2": -0.93, "asymmetry": 0.09, "Vzz_axis": "at 47° to the line to its nearest atom, an H", "isotope": "25Mg", "quadrupole_coupling_size_MHz": 4.45, "highest_NQR_line_MHz": 1.33}, "Mg2": {"Vzz_1e21_V_per_m2": -0.77, "asymmetry": 0.18, "Vzz_axis": "along b (towards a neighbouring H)", "isotope": "25Mg", "quadrupole_coupling_size_MHz": 3.7, "highest_NQR_line_MHz": 1.1}, "H1": {"Vzz_1e21_V_per_m2": 0.62, "asymmetry": 0.02, "isotope": "2H", "quadrupole_coupling_size_MHz": 0.043, "highest_NQR_line_MHz": 0.032}, "H2": {"Vzz_1e21_V_per_m2": -0.23, "asymmetry": 0.81, "isotope": "2H", "quadrupole_coupling_size_MHz": 0.016, "highest_NQR_line_MHz": 0.015}, "H3": {"Vzz_1e21_V_per_m2": 0.42, "asymmetry": 0.12, "isotope": "2H", "quadrupole_coupling_size_MHz": 0.029, "highest_NQR_line_MHz": 0.022}, "H4": {"Vzz_1e21_V_per_m2": -0.24, "asymmetry": 0.56, "isotope": "2H", "quadrupole_coupling_size_MHz": 0.017, "highest_NQR_line_MHz": 0.015}}}, "ground_state": {"method": "r²SCAN", "program": "dft", "energy_above_hull_meV_per_atom": 0, "magnetic_order": "none"}, "notes_on_the_results": {"notes": ["Where the asymmetry is near 1, Vzz's sign and axis say little."]}, "run_times": {"this_property": ["r²SCAN single point with electric field gradients (34 atoms, 80 k-points): 10 s on 16 vCPUs (AMD EPYC)."]}}